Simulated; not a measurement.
{"material": "amorphous SiO₂/largely crystalline HfO₂ with an oxide layer of Sn, at 3.6×10¹⁴ cations/cm²", "family": "thinner and thicker dipole layers between amorphous silica and largely crystalline hafnia", "design": {"dopant": "Sn", "codopant": null, "share": 50, "cations": 4}, "added_cations_1e14_per_cm2": {"Sn": 3.63}, "method": "Learned potentials made this structure. NEP89 quenched the two films, and PET-MAD relaxed them, and then, with every mass set to 25 u, melted the middle of the stack at 5000 K, held it at 3200 K for 4.5 ps, cooled it to 1400 K in 9 ps and then to 100 K, and relaxed it. r²SCAN at 500 eV (PAW, Γ point, dipole correction) then relaxed it for up to 12 steps, towards 0.12 eV/Å. Atoms tagged 0 stayed where the potentials put them, and those tagged 2 moved as one body. The undoped stacks' and crystalline oxides' values were calculated beforehand in the DFT code, with the same PAW files. A threshold shift is the vacuum step of a blank, which is the same stack with a layer of HfO₂, less this stack's. The blank's layer has as many cations as this one. What HSE06 adds to the blank is taken from a blank with eight. No cell was tested for whether bonds still join the silica to the hafnia.", "check_against_measurements": "At this dose the method failed its check. With La, Al and Y, mean shifts from the blank were 0.165 V off, where predicting no shift gives 0.166, though the three came out in the measured order. From the stack with no layer, which wasn't the check's zero, they were 0.05 V off. The measured values were interpolated or scaled from other doses, and the other elements and quantities are unchecked at this one. No measured shift was compared for Sn.", "limits": "There is no silicon channel, gate metal or fixed charge, and the layer was put at the interface by hand. The potentials have no explicit long-range electrostatics. PET-MAD's energies favour large dipoles more than r²SCAN's do, so it probably exaggerates differences between layers. The slab's free faces can set its gap. The melt's height is fixed by an assumed volume for each oxide, which the added thickness mostly repeats.", "note": "This is one small glass. Its step scatters from glass to glass by 0.6 to 1.2 V, depending on the layer, so only the mean of many is a prediction. A state's shares are as the DFT code divides it among the atoms, and another division would give other shares.", "zero_of_the_shifts": "The blank only adds HfO₂ to HfO₂, which should shift nothing, yet its vacuum step lies 0.21 ± 0.05 V from that of the stack with no layer, for an unknown cause. So the zero of these shifts is unsure by about that much, and those from the blank were mostly more negative than the measured ones. This layer's mean shift is negative from the blank and positive from the stack with no layer, so the calculation doesn't show which way it moves a threshold.", "threshold_shift_of_all_cells_V": {"mean": -0.082, "standard_error": 0.066, "cells": 118, "mean_from_the_stack_with_no_layer": 0.111}, "r2SCAN": {"vacuum_step_hafnia_less_silica_eV": -0.646, "slab_gap_eV": 1.078, "highest_filled_state_shares": {"O": 0.94, "Si": 0.0, "Hf": 0.05, "Sn": 0.0}, "lowest_empty_state_shares": {"O": 0.53, "Si": 0.02, "Hf": 0.01, "Sn": 0.44}, "threshold_shift_V": -0.583, "largest_force_left_eV_per_angstrom": 0.361, "dopants": {"Sn": {"effective_coordination_number": 4.6, "oxygen_bond_angstrom": 2.016, "share_of_its_oxygens_on_Si": 0.43, "share_of_its_oxygens_on_Hf": 0.5}}, "Si_O_Si_bridges": 40, "oxygens_on_one_Si": 17, "O_O_bonds": 0}, "structure_from_the_learned_potentials": {"cell_angstrom": [10.5, 10.5, 28.0], "elements": "O Si Si O O O Si O O O O Si O Si Si O Si Si O O O Si Si O O O O O O O O O Si O O O Si Si O O O Si O O O O Si O Si O Si O O O O Si O O Si Si O O Si Si O O Si O Si O O O Hf O O Hf O O Hf O O O Hf Hf Hf O O Hf O O Hf O O Hf O O O Hf O O O O O O Hf Hf O O O O O O O O O O O Hf Hf O O O O O O Hf Hf O O Hf O O Hf Hf Hf O O O O Hf O Hf Hf Hf O Sn O O O O O O Sn Sn Sn O", "tags": "110111100111101011111011101101111001010000000011000001100111110010010000122122112221122122111222111111122111211212221221112122122211222221111221111111111111", "positions_angstrom": [[9.716, 10.134, 10.99], [1.621, 8.01, 9.573], [0.545, 3.571, 8.976], [2.17, 3.398, 12.443], [10.477, 4.664, 10.075], [8.474, 1.733, 10.002], [7.392, 1.331, 13.572], [4.433, 6.752, 5.389], [5.133, 9.379, 5.885], [8.819, 0.564, 13.334], [4.857, 5.493, 9.619], [9.926, 6.079, 10.715], [0.251, 1.776, 11.973], [8.955, 9.348, 7.025], [10.073, 3.073, 16.706], [5.259, 4.156, 5.445], [0.444, 7.364, 17.874], [10.141, 0.348, 12.451], [8.65, 9.533, 16.713], [5.882, 1.662, 10.206], [2.008, 8.125, 15.149], [8.358, 6.497, 8.279], [3.339, 10.043, 11.302], [7.286, 2.406, 12.309], [6.14, 0.303, 13.43], [4.256, 7.725, 7.826], [8.637, 6.515, 9.835], [4.104, 4.479, 14.163], [6.817, 6.023, 8.203], [7.359, 2.033, 15.018], [0.827, 10.176, 13.348], [8.751, 4.074, 16.624], [5.835, 0.159, 9.622], [9.848, 2.943, 8.001], [9.446, 10.3, 8.239], [2.799, 1.054, 11.386], [4.066, 5.213, 5.823], [1.692, 2.252, 11.427], [5.896, 3.523, 7.855], [5.955, 1.586, 5.93], [10.474, 4.151, 5.712], [6.244, 3.152, 6.309], [1.408, 8.662, 8.062], [2.59, 8.597, 5.822], [10.284, 9.016, 6.1], [8.441, 7.936, 7.599], [7.191, 2.496, 10.708], [7.242, 6.743, 15.647], [6.064, 0.06, 6.543], [7.864, 3.404, 6.123], [1.165, 8.214, 6.529], [2.559, 4.74, 5.375], [1.379, 4.453, 7.878], [7.299, 9.948, 9.755], [1.475, 2.584, 9.819], [1.242, 4.994, 6.327], [0.971, 6.608, 6.358], [2.579, 6.696, 9.454], [1.038, 6.781, 15.096], [8.793, 0.142, 9.747], [4.717, 9.858, 10.458], [7.004, 4.008, 10.106], [9.262, 3.897, 6.787], [3.867, 6.323, 8.616], [2.251, 9.138, 10.518], [5.434, 0.229, 8.043], [4.122, 8.143, 6.228], [0.396, 7.351, 10.358], [6.134, 4.733, 8.916], [9.126, 5.378, 7.429], [7.634, 10.082, 6.386], [3.843, 5.244, 7.422], [3.567, 1.957, 17.119], [5.538, 7.61, 20.808], [5.537, 10.333, 20.615], [2.23, 3.515, 14.52], [9.038, 7.609, 20.807], [7.29, 5.123, 22.569], [2.415, 10.195, 14.618], [0.267, 3.778, 18.065], [9.04, 10.333, 20.615], [0.287, 2.683, 22.619], [9.038, 3.83, 22.196], [8.851, 5.047, 18.445], [7.2, 2.456, 16.977], [3.787, 5.124, 22.57], [9.036, 2.359, 20.807], [3.854, 8.026, 16.744], [3.787, 7.932, 22.622], [7.287, 2.682, 22.625], [9.078, 10.476, 18.408], [0.384, 0.844, 19.028], [9.241, 1.72, 17.139], [9.039, 9.08, 22.198], [0.288, 7.932, 22.621], [0.289, 10.374, 22.572], [9.536, 6.01, 12.244], [2.183, 4.831, 18.307], [3.922, 9.102, 18.508], [7.066, 5.073, 13.643], [7.184, 6.328, 18.801], [7.394, 9.128, 18.931], [0.01, 8.859, 18.563], [0.287, 5.124, 22.57], [2.038, 3.83, 22.196], [7.649, 7.949, 17.236], [3.684, 6.135, 18.985], [5.444, 1.244, 17.054], [7.288, 10.372, 22.572], [3.563, 1.02, 18.94], [7.221, 3.818, 18.657], [9.04, 5.083, 20.612], [5.833, 3.964, 16.552], [2.039, 10.332, 20.615], [5.538, 5.084, 20.613], [5.538, 2.359, 20.809], [7.31, 1.132, 18.836], [5.538, 3.83, 22.196], [7.287, 6.495, 21.096], [4.719, 6.196, 16.747], [9.374, 6.84, 17.491], [0.547, 6.2, 19.059], [2.038, 2.358, 20.807], [4.2, 9.46, 15.281], [3.788, 2.683, 22.622], [3.788, 1.243, 21.098], [5.409, 4.962, 18.389], [7.288, 7.931, 22.623], [2.037, 5.083, 20.613], [2.038, 9.079, 22.197], [1.738, 5.628, 14.188], [2.63, 3.747, 16.572], [0.287, 6.494, 21.095], [5.539, 9.08, 22.198], [0.286, 1.244, 21.097], [2.038, 7.61, 20.805], [3.788, 10.374, 22.573], [3.876, 3.601, 18.596], [4.734, 7.085, 14.125], [1.932, 9.965, 18.575], [5.795, 8.732, 16.988], [7.287, 1.244, 21.098], [3.787, 6.495, 21.095], [5.684, 10.162, 18.474], [0.427, 3.016, 15.364], [8.32, 6.61, 13.764], [1.127, 6.183, 16.67], [3.63, 9.528, 12.828], [10.013, 7.11, 14.734], [7.274, 8.211, 13.17], [2.231, 0.292, 16.744], [3.02, 1.667, 14.844], [5.538, 8.957, 13.78], [5.717, 5.406, 15.06], [3.434, 5.952, 12.789], [1.973, 8.077, 17.722]]}, "structure_after_r2SCAN": {"cell_angstrom": [10.5, 10.5, 28.0], "elements": "O Si Si O O O Si O O O O Si O Si Si O Si Si O O O Si Si O O O O O O O O O Si O O O Si Si O O O Si O O O O Si O Si O Si O O O O Si O O Si Si O O Si Si O O Si O Si O O O Hf O O Hf O O Hf O O O Hf Hf Hf O O Hf O O Hf O O Hf O O O Hf O O O O O O Hf Hf O O O O O O O O O O O Hf Hf O O O O O O Hf Hf O O Hf O O Hf Hf Hf O O O O Hf O Hf Hf Hf O Sn O O O O O O Sn Sn Sn O", "tags": "110111100111101011111011101101111001010000000011000001100111110010010000122122112221122122111222111111122111211212221221112122122211222221111221111111111111", "positions_angstrom": [[9.932, 10.33, 10.864], [1.624, 8.024, 9.556], [0.545, 3.571, 8.976], [2.477, 3.59, 11.986], [10.561, 4.642, 10.087], [8.488, 1.794, 9.922], [7.425, 1.125, 13.358], [4.433, 6.752, 5.389], [5.133, 9.379, 5.885], [8.962, 0.567, 13.178], [4.841, 5.477, 9.635], [9.965, 6.053, 10.664], [0.656, 1.824, 12.162], [8.955, 9.348, 7.025], [9.992, 2.757, 16.42], [5.259, 4.156, 5.445], [0.398, 7.062, 17.537], [10.325, 0.38, 12.374], [8.6, 9.235, 16.369], [5.876, 1.648, 10.15], [2.06, 7.757, 14.777], [8.358, 6.497, 8.279], [3.426, 10.029, 11.133], [7.294, 2.305, 12.219], [6.281, 0.01, 13.062], [4.256, 7.725, 7.826], [8.666, 6.494, 9.827], [4.137, 4.052, 13.931], [6.817, 6.023, 8.203], [7.273, 1.753, 14.808], [0.898, 10.005, 13.188], [8.689, 3.764, 16.312], [5.901, 0.138, 9.589], [9.848, 2.943, 8.001], [9.446, 10.3, 8.239], [3.042, 1.094, 11.19], [4.066, 5.213, 5.823], [1.914, 2.243, 11.226], [5.896, 3.523, 7.855], [5.955, 1.586, 5.93], [10.474, 4.151, 5.712], [6.244, 3.152, 6.309], [1.408, 8.662, 8.062], [2.59, 8.597, 5.822], [10.284, 9.016, 6.1], [8.441, 7.936, 7.599], [7.182, 2.488, 10.641], [7.168, 6.411, 15.34], [6.064, 0.06, 6.543], [7.864, 3.404, 6.123], [1.165, 8.214, 6.529], [2.559, 4.74, 5.375], [1.379, 4.453, 7.878], [7.379, 9.979, 9.785], [1.454, 2.473, 9.699], [1.242, 4.994, 6.327], [0.971, 6.608, 6.358], [2.621, 6.717, 9.528], [1.049, 6.476, 14.789], [8.85, 0.215, 9.707], [4.814, 9.736, 10.365], [6.995, 4.019, 10.11], [9.262, 3.897, 6.787], [3.867, 6.323, 8.616], [2.241, 9.215, 10.427], [5.434, 0.229, 8.043], [4.122, 8.143, 6.228], [0.418, 7.352, 10.369], [6.134, 4.733, 8.916], [9.126, 5.378, 7.429], [7.634, 10.082, 6.386], [3.843, 5.244, 7.422], [3.622, 1.66, 16.858], [5.513, 7.308, 20.455], [5.512, 10.031, 20.261], [2.112, 3.066, 14.333], [9.013, 7.307, 20.453], [7.265, 4.821, 22.216], [2.478, 9.819, 14.407], [0.228, 3.476, 17.728], [9.015, 10.03, 20.262], [0.262, 2.38, 22.266], [9.013, 3.528, 21.843], [8.804, 4.735, 18.137], [7.159, 2.076, 16.762], [3.762, 4.822, 22.216], [9.011, 2.056, 20.453], [3.839, 7.6, 16.586], [3.762, 7.63, 22.268], [7.262, 2.38, 22.272], [9.066, 10.146, 18.089], [0.375, 0.539, 18.644], [9.19, 1.404, 16.845], [9.014, 8.777, 21.845], [0.264, 7.629, 22.268], [0.264, 10.072, 22.219], [9.588, 5.829, 12.171], [2.125, 4.531, 17.999], [3.857, 8.783, 18.262], [7.097, 4.768, 13.335], [7.138, 6.002, 18.425], [7.409, 8.794, 18.618], [-0.047, 8.533, 18.25], [0.262, 4.822, 22.216], [2.014, 3.527, 21.843], [7.639, 7.643, 16.941], [3.662, 5.902, 18.511], [5.424, 0.834, 16.742], [7.263, 10.07, 22.218], [3.533, 0.73, 18.602], [7.182, 3.497, 18.364], [9.015, 4.781, 20.259], [5.756, 3.548, 16.285], [2.014, 10.03, 20.261], [5.514, 4.782, 20.26], [5.514, 2.056, 20.456], [7.268, 0.788, 18.509], [5.514, 3.528, 21.843], [7.262, 6.192, 20.743], [4.668, 5.794, 16.254], [9.356, 6.502, 17.147], [0.543, 5.895, 18.698], [2.014, 2.056, 20.454], [4.293, 8.902, 14.957], [3.763, 2.38, 22.269], [3.763, 0.941, 20.744], [5.388, 4.652, 18.071], [7.264, 7.629, 22.27], [2.012, 4.781, 20.26], [2.013, 8.777, 21.844], [1.717, 5.317, 13.791], [2.557, 3.394, 16.223], [0.262, 6.192, 20.742], [5.514, 8.778, 21.845], [0.262, 0.941, 20.743], [2.013, 7.308, 20.452], [3.763, 10.071, 22.22], [3.829, 3.324, 18.262], [4.702, 6.664, 13.031], [1.889, 9.661, 18.254], [5.74, 8.281, 16.812], [7.262, 0.942, 20.745], [3.762, 6.192, 20.742], [5.655, 9.793, 18.194], [0.315, 2.662, 15.05], [8.296, 6.346, 13.586], [1.161, 5.821, 16.319], [3.676, 9.453, 12.631], [10.022, 6.845, 14.522], [7.26, 7.921, 12.936], [2.324, -0.041, 16.407], [3.02, 1.356, 14.474], [5.527, 8.707, 13.373], [5.792, 4.921, 14.779], [3.388, 5.315, 12.632], [1.892, 7.801, 17.331]]}, "run_times": ["melt and quench of 2 cells with the learned potential PET-MAD, 64 runs (156 atoms): 2,024 to 5,084 s each on 4 vCPUs (AMD EPYC, Intel Xeon).", "r²SCAN relaxation, 128 runs (156 atoms): 91 to 918 s each on 16 vCPUs (AMD EPYC, Intel Xeon).", "HSE06 single point, 4 runs (156 atoms): 401 to 711 s each on 16 vCPUs (AMD EPYC, Intel Xeon)."]}